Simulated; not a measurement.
{"material": "amorphous Si₅₂Y₁₉Ti₁₅Al₁₄ oxide", "family": "silicate glasses and oxynitrides", "design": {"base": "Si", "second": "Y", "second_percent": 19, "third": "Ti", "third_percent": 15, "fourth": "Al", "fourth_percent": 14, "nitrogen": 0}, "nominal_atomic_percent": {"Al": 4.94, "O": 64.73, "Si": 18.34, "Ti": 5.29, "Y": 6.7}, "method": "One cell of this glass, which learned potentials quenched from the melt and DFT then relaxed. One cell's values scatter about the glass's. Springs kept the hot anions from pairing. So fast a quench leaves more disorder than a real glass has, and the composition may really crystallise or unmix. VASP then calculated the cells in r²SCAN+rVV10 at one k-point, without spin. A cell counts as relaxed if no force is over 0.15 eV/Å. A learned potential proposes how the ions follow a strain or a field, and directions in which it slides are pinned. That can leave one cell's modulus a fifth too high. The moduli are Voigt's averages, an upper bound. Neighbours are counted within 1.32 times the cation's usual distance to its three nearest anions, and their means are over the cations. The mean bond length averages each kind of bond's median. The formation energy is from the elements' crystals and molecules, whose runs had their own cutoff and k-meshes, with no correction. The electrons' responses are plain r²SCAN's. The spectrum is of independent electrons on a finer mesh, with the empty bands raised by HSE06's shift. Tauc's line is fitted where α is 30,000 to 200,000 per cm, and no gap is given where it ends well below the cells' lowest transitions. The index is at 633 nm, from ε∞ in a finite field, with that spectrum's dispersion.", "check_against_measurements": {"summary": "Against measurements on dense films and bulk glasses of oxides and oxynitrides, this method's mean error, and its root-mean-square error in a change, were: density 1% low and 5% (45 cases); Young's modulus 18% low and 21% (29 cases); index 1% high and 3% (34 cases); dielectric constant κ 3% low and 37% (76 cases); Tauc gap 13% low and 23% (31 cases, and 1 with no value). Over amorphous materials of all sorts, they were 1% high and 2% for 50 bond lengths, and 1% high and 13% for 53 coordination numbers. No formation energy or thermal conductivity was compared.", "properties": {"density": {"bar": "met", "least_change_taken_as_resolved": "12%"}, "Young's modulus": {"bar": "missed, with an error in a change of 21% (23% among films), against a bar of 11% and 64% for predicting no change", "least_change_taken_as_resolved": "26%"}, "refractive index": {"bar": "missed, with an error in a change of 4.1% among films, against a bar of 3.5% and 19% for predicting no change", "least_change_taken_as_resolved": "7%"}, "dielectric constant κ": {"bar": "missed, with an error in a change of 37% (45% among films), against a bar of 15% and 90% for predicting no change", "least_change_taken_as_resolved": "45%"}, "Tauc gap": {"bar": "missed, with an error in a change of 23%, against a bar of 9% and 39% for predicting no change", "least_change_taken_as_resolved": "26%"}, "mean bond length": {"bar": "missed, with an error in a change of 2.7% among films, against a bar of 2% and 22% for predicting no change", "least_change_taken_as_resolved": "4%"}, "mean coordination number": {"bar": "missed, with an error in a change of 13% (15% among films), against a bar of 10% and 69% for predicting no change", "least_change_taken_as_resolved": "17%"}}}, "atoms_in_the_cell": {"Al": 5, "O": 63, "Si": 18, "Ti": 6, "Y": 5}, "density_g_per_cm3": 3.036, "youngs_modulus_gpa": 83.538, "mean_coordination": 4.588, "mean_bond_length_angstrom": 1.846, "formation_energy_ev_per_atom": -3.172, "bulk_modulus_gpa": 62.795, "shear_modulus_gpa": 32.676, "failures": [], "structure_from_the_learned_potential": {"cubic_cell_side_angstrom": 10.943, "positions_angstrom": {"Al": [[10.601, 10.471, 4.404], [4.34, 1.056, 2.154], [0.036, 10.729, 9.622], [1.04, 5.411, 4.589], [10.234, 2.465, 0.218]], "O": [[5.795, 0.845, 8.562], [8.249, 9.19, 10.436], [0.722, 2.606, 1.281], [0.914, 3.635, 4.186], [7.345, 2.661, 10.724], [7.172, 4.226, 2.119], [10.219, 0.916, 3.384], [4.021, 6.212, 9.821], [1.595, 6.92, 8.925], [9.861, 1.091, 10.121], [1.118, 5.385, 6.383], [8.335, 7.639, 4.927], [1.1, 8.884, 6.628], [7.109, 8.434, 1.975], [5.964, 7.412, 6.033], [9.046, 8.758, 7.646], [3.923, 4.006, 4.155], [8.15, 0.444, 7.807], [2.326, 6.144, 3.686], [8.952, 3.566, 4.052], [2.858, 4.712, 8.141], [1.94, 2.807, 6.576], [1.109, 0.147, 5.234], [0.298, 6.923, 0.349], [5.32, 6.27, 2.446], [4.565, 1.474, 6.514], [2.839, 4.324, 1.55], [10.077, 4.185, 10.629], [6.839, 0.596, 5.567], [10.338, 8.937, 3.609], [0.178, 8.973, 9.672], [3.068, 2.082, 0.063], [3.679, 10.716, 1.139], [9.386, 10.431, 5.617], [2.575, 8.348, 10.902], [7.477, 0.772, 3.083], [7.845, 5.826, 6.854], [4.563, 9.577, 6.83], [8.67, 3.884, 8.426], [6.451, 2.837, 4.306], [6.043, 7.055, 0.035], [10.625, 6.563, 4.739], [10.547, 4.747, 2.251], [6.338, 10.419, 0.499], [8.268, 6.168, 0.278], [2.333, 0.205, 7.551], [5.86, 8.262, 8.641], [2.817, 1.879, 2.618], [3.809, 10.688, 9.618], [0.351, 3.914, 8.389], [4.886, 0.732, 3.784], [6.497, 5.451, 8.93], [6.544, 3.416, 7.123], [5.482, 2.219, 1.6], [9.031, 6.79, 2.55], [7.037, 5.436, 4.407], [10.743, 10.848, 7.771], [3.766, 7.137, 7.406], [5.477, 4.444, 0.205], [9.817, 6.171, 8.785], [1.372, 0.239, 10.576], [8.881, 10.504, 1.461], [9.187, 2.244, 1.631]], "Si": [[7.424, 3.99, 3.747], [2.34, 2.815, 1.354], [2.912, 0.457, 10.787], [5.494, 5.715, 10.207], [5.076, 8.093, 7.229], [1.186, 7.877, 10.288], [9.186, 10.321, 7.17], [3.043, 6.25, 8.537], [8.923, 0.853, 2.417], [1.574, 4.116, 7.333], [7.646, 9.562, 0.949], [6.411, 3.294, 0.899], [9.995, 4.587, 9.046], [6.383, 1.212, 4.163], [7.356, 4.58, 7.819], [1.139, 10.468, 6.74], [9.621, 7.538, 3.889], [7.26, 6.598, 5.522]], "Ti": [[3.681, 5.239, 2.959], [4.132, 0.125, 7.745], [6.4, 1.575, 7.014], [10.509, 3.179, 3.093], [6.948, 6.619, 1.777], [9.925, 5.906, 1.011]], "Y": [[2.988, 2.165, 4.882], [4.626, 8.933, 10.797], [7.576, 0.698, 9.933], [7.959, 7.507, 9.22], [10.848, 7.262, 7.077]]}}, "structure_relaxed_by_dft": {"cubic_cell_side_angstrom": 10.919, "positions_angstrom": {"Al": [[10.599, 10.437, 4.369], [4.343, 1.033, 2.137], [0.018, 10.709, 9.591], [1.05, 5.402, 4.591], [10.216, 2.466, 0.224]], "O": [[5.778, 0.868, 8.513], [8.197, 9.18, 10.376], [0.728, 2.61, 1.276], [0.94, 3.629, 4.181], [7.333, 2.692, 10.707], [7.172, 4.198, 2.16], [10.242, 0.905, 3.34], [3.993, 6.206, 9.835], [1.568, 6.898, 8.914], [9.834, 1.105, 10.093], [1.125, 5.372, 6.382], [8.298, 7.614, 4.909], [1.105, 8.872, 6.61], [7.115, 8.442, 1.968], [5.923, 7.404, 6.007], [9.007, 8.749, 7.596], [3.952, 3.978, 4.13], [8.134, 0.474, 7.769], [2.35, 6.135, 3.706], [8.952, 3.532, 4.079], [2.84, 4.681, 8.166], [1.948, 2.788, 6.565], [1.119, 0.153, 5.212], [0.303, 6.907, 0.373], [5.356, 6.26, 2.483], [4.556, 1.481, 6.466], [2.846, 4.333, 1.551], [10.057, 4.18, 10.616], [6.805, 0.504, 5.561], [10.303, 8.905, 3.581], [0.143, 8.95, 9.644], [3.066, 2.098, 0.036], [3.662, 10.696, 1.112], [9.378, 10.441, 5.575], [2.564, 8.356, 10.846], [7.503, 0.723, 3.088], [7.817, 5.863, 6.898], [4.513, 9.564, 6.794], [8.634, 3.876, 8.418], [6.463, 2.763, 4.333], [6.031, 7.062, 0.038], [10.599, 6.537, 4.729], [10.527, 4.735, 2.263], [6.317, 10.432, 0.493], [8.237, 6.135, 0.273], [2.312, 0.24, 7.549], [5.82, 8.256, 8.615], [2.827, 1.873, 2.594], [3.819, 10.68, 9.574], [0.334, 3.88, 8.369], [4.887, 0.672, 3.754], [6.454, 5.424, 8.935], [6.518, 3.428, 7.075], [5.486, 2.206, 1.619], [8.987, 6.746, 2.548], [7.011, 5.363, 4.486], [10.709, 10.828, 7.745], [3.742, 7.103, 7.397], [5.466, 4.463, 0.272], [9.802, 6.161, 8.781], [1.369, 0.245, 10.516], [8.887, 10.495, 1.404], [9.164, 2.258, 1.634]], "Si": [[7.414, 3.948, 3.785], [2.348, 2.824, 1.341], [2.907, 0.47, 10.735], [5.468, 5.71, 10.218], [5.034, 8.081, 7.203], [1.165, 7.866, 10.266], [9.157, 10.314, 7.127], [3.022, 6.227, 8.542], [8.931, 0.845, 2.392], [1.569, 4.093, 7.327], [7.628, 9.563, 0.924], [6.407, 3.299, 0.933], [9.966, 4.572, 9.029], [6.38, 1.14, 4.152], [7.317, 4.575, 7.815], [1.136, 10.459, 6.725], [9.588, 7.505, 3.88], [7.228, 6.583, 5.533]], "Ti": [[3.701, 5.237, 2.963], [4.115, 0.15, 7.706], [6.4, 1.572, 6.963], [10.499, 3.168, 3.107], [6.957, 6.629, 1.766], [9.898, 5.871, 1.001]], "Y": [[2.982, 2.143, 4.862], [4.617, 8.921, 10.754], [7.547, 0.739, 9.896], [7.925, 7.49, 9.167], [10.826, 7.254, 7.078]]}}, "run_times": ["melt and quench on the learned potential PET-MAD-S 1.6 (with VASP's single points, to correct its pressure), 6 runs (97 to 102 atoms): 8,826 to 9,874 s each on 4 vCPUs (AMD EPYC).", "r²SCAN+rVV10 relaxation in VASP, 6 runs (97 to 102 atoms): 362 to 1,295 s each on 16 vCPUs (AMD EPYC, Intel Xeon).", "r²SCAN response to a field in VASP, 4 runs (99 to 102 atoms): 1,465 to 2,212 s each on 16 vCPUs (AMD EPYC).", "r²SCAN response to a field in VASP (again, by damped steps, as the Born charges had missed their sum rule), 2 runs (99 to 102 atoms): 2,750 to 3,376 s each on 16 vCPUs (AMD EPYC).", "r²SCAN+rVV10 force constants in VASP, 4 runs (99 to 102 atoms): 496 to 1,151 s each on 16 vCPUs (AMD EPYC, Intel Xeon).", "r²SCAN+rVV10 elastic constants in VASP, 6 runs (97 to 102 atoms): 909 to 2,696 s each on 16 vCPUs (AMD EPYC, Intel Xeon).", "HSE06 levels in VASP, 4 runs (99 to 102 atoms): 145 to 274 s each on 16 vCPUs (AMD EPYC, Intel Xeon).", "r²SCAN optical spectrum in VASP, 4 runs (99 to 102 atoms): 454 to 753 s each on 16 vCPUs (AMD EPYC, Intel Xeon)."]}